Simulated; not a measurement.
{"formula": "NaLi2TlF6", "space_group": "R3", "property": "effective masses", "method": {"name": "r²SCAN without spin–orbit coupling or phonons, as the bare bands' conductivity masses, averaged over each edge's carriers at 300 K", "program": "The DFT code and BoltzTraP2 26.3.1", "known_error": "We have no test on bands as narrow as its holes', whose masses depend strongly on the functional, and whose real carriers often hop as small polarons, while in our tests the electrons' masses of 12 semiconductors were 8% off HSE06's."}, "notes": ["A carrier's mass is the harmonic mean over directions.", "The distance to the next band is the least at one k-point, among the states within 0.1 eV of the edge.", "Coordinates of k are in the reciprocal axes of the conventional cell.", "The remaining notes are on the crystal's structure and ground state.", "The gap of a halide in r²SCAN is typically 25 to 35% too narrow, by our tests."], "structure": {"cell": {"a": 5.356, "c": 14.129}, "sites": [["Na", "3a", 0, 0, 0], ["Li", "3a", 0, 0, 0.2195], ["Li", "3a", 0, 0, 0.7149], ["Tl", "3a", 0, 0, 0.5049], ["F", "9b", 0.0436, 0.3407, 0.7824], ["F", "9b", 0.0661, 0.7196, 0.2803]], "relaxed_in": "r²SCAN", "starting_structure": "a calculated one from the Alexandria database"}, "values": {"electron_mass_mₑ": 0.78, "electron_masses_by_direction_mₑ": {"in the ab plane": 0.79, "along c": 0.77}, "electron_density_of_states_mass_mₑ": 0.76, "effective_density_of_conduction_states_at_300_K_per_cm3": 1.7e+19, "conduction_bottom_at": "Γ", "distance_to_the_next_conduction_band_eV": "over 5", "hole_mass_mₑ": 9.8, "hole_masses_by_direction_mₑ": {"in the ab plane": 11, "along c": 8.6}, "hole_density_of_states_mass_mₑ": 13, "effective_density_of_valence_states_at_300_K_per_cm3": 1.2e+21, "valence_top_at": "near k = (0, 0, 0.45)", "distance_to_the_next_valence_band_eV": 0.0}, "ground_state": {"method": "r²SCAN", "program": "dft", "energy_above_hull_meV_per_atom": 29, "magnetic_order": "none"}, "notes_on_the_results": {"notes": ["Electrons, whose edge lies at Γ: 0.79 mₑ in the ab plane and 0.77 along c, with a harmonic mean of 0.78. Their density-of-states mass, with all bands and valleys, is 0.76 mₑ. At the edge's own wavevector, the next band lies 6.85 eV higher. Among the states within 0.1 eV of the edge, that vertical distance falls to about 6.60 eV."]}, "run_times": {"this_property": ["r²SCAN single point with band energies, 3 runs (10 atoms, 98 k-points): from 6 s (bands at 1 k-point) to 25 s (bands at 105 k-points) on 4 vCPUs (Intel Xeon), summing to 46 s.", "r²SCAN single point with band energies, 3 runs (10 atoms, 98 k-points): from 8 s (bands at 244 k-points) to 13 s (bands at 320 k-points) on 16 vCPUs (Intel Xeon), summing to 33 s.", "BoltzTraP2, band interpolation and Boltzmann transport (10 atoms, 6 bands, 395 irreducible k-points): 10 s on 4 vCPUs (AMD EPYC).", "Together these used 13 vCPU-minutes."]}}